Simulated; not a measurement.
{"formula": "Sr3ScP3", "space_group": "P2_1/c", "property": "point defect", "of": {"defect": "Mn on Sc's site"}, "method": {"name": "r²SCAN+rVV10 supercell at one k-point, searched from several starting structures in PBEsol, corrected for its size, and set against HSE06's band edges", "program": "VASP 6.6.1, with our DFT code for the band edges and the permittivity, and pydefect 0.10.1 for the correction", "known_error": "Twenty-nine levels of Ti to Cu, nearly all in tetrahedral semiconductors, were 0.2 eV from measured ones on average, but both in gaps of over 3.5 eV were 0.8 too high; formation energies were 0.5 eV off for Schottky and Frenkel pairs, nearly all in halides, and a like calculation of neutral oxygen vacancies was 0.8 eV off."}, "notes": ["Charges from +4 to −2 were calculated, in a supercell of 56 atoms whose images lie 11.6 Å apart. There, at one mean-value k-point, away from Γ, VASP relaxed 39 defect structures with PBEsol, and then, with r²SCAN+rVV10, the best at each charge that the defect held. A relaxation stops, often at its first step in the second functional, once it is predicted to gain under 4 meV more in the first or 8 meV in the second, and that gain is counted. One that runs out of steps may have up to 50 meV left. The size correction (after Kumagai and Oba) uses a static permittivity of 13.9 to 14.9 by axis.", "Only the nearest neighbours are listed, so longer bonds may be left out.", "The remaining notes are on the crystal's structure and ground state.", "The gap in r²SCAN+rVV10 is typically 20 to 30% too narrow, by our tests."], "caution": "Some of these results are doubtful; see the notes after them.", "values": {"host_band_gap_eV": 2.35, "stable_charges": [2, 1, 0, -1], "further_charges_may_be_stable": true, "transition_levels": [{"charges": "+2/+1", "above_valence_band_eV": 0.36, "below_conduction_band_eV": 1.99}, {"charges": "+1/0", "above_valence_band_eV": 0.68, "below_conduction_band_eV": 1.67}, {"charges": "0/-1", "above_valence_band_eV": 1.06, "below_conduction_band_eV": 1.29}], "formation_energy_with_fermi_level_at_valence_band_top_eV": {"+2": -0.3, "+1": 0.06, "0": 0.73, "-1": 1.79}, "formation_energy_with_fermi_level_in_mid_gap_eV": 0.62, "growth_for_these_energies": {"favours_the_defect": "most", "chemical_potentials_from_elements_at_0_K_eV": {"Mn": -0.51, "Sc": -1.73}, "in_equilibrium_with": ["the phases into which the crystal would decompose, in its place", "solid ScP from the Materials Project", "solid Sr₃P₂ from the Materials Project", "solid Sr₅P₄ (structure by analogy)", "solid Sr₂MnP₂ from our own calculations"]}, "unpaired_electrons": {"+2": 2, "+1": 3, "0": 4, "-1": 5}, "capture_of_a_carrier": {"charge_before": 0, "captures": "electron", "zero_phonon_line_eV": 1.29, "relaxation_energy_eV": 0.35, "mean_phonon_energy_meV": 29, "huang_rhys_factor": null, "classical_barrier_to_nonradiative_capture_eV": null, "emission_peak_if_radiative_eV": 0.94, "emission_width_at_300_K_eV": 0.33}}, "structure": {"cell": {"a": 8.717, "b": 7.664, "c": 12.157, "beta": 96.72}, "sites": [["Sr", "4e", 0.0901, 0.1666, 0.1269], ["Sr", "4e", 0.3125, 0.7356, 0.79], ["Sr", "4e", 0.4008, 0.2336, 0.9201], ["Sc", "4e", 0.1716, 0.5882, 0.0486], ["P", "4e", 0.0842, 0.0584, 0.3644], ["P", "4e", 0.2584, 0.6068, 0.5131], ["P", "4e", 0.3805, 0.0766, 0.6636]], "relaxed_in": "r²SCAN+rVV10", "starting_structure": "a calculated one from the Alexandria database"}, "ground_state": {"method": "r²SCAN+rVV10", "program": "our DFT code", "energy_above_hull_meV_per_atom": 33, "magnetic_order": "none"}, "notes_on_the_results": {"notes": ["Aligned by the mean electrostatic potential, HSE06's valence-band top lies 0.25 eV below r²SCAN+rVV10's, and its conduction-band bottom 0.22 eV above r²SCAN+rVV10's, whose gap is 1.89 eV with the supercell's settings. Unless it is said below, a deep level stays put while those edges move, so its depth changes by that edge's shift.", "At a charge of +2, with two unpaired electrons and 86% of the atoms' spin on one Mn, it has 4 P at 2.19 to 2.27 Å, where Sc had 4 P at 2.50 to 2.59 Å. At a charge of +1, with three unpaired electrons and 88% of the atoms' spin on one Mn, it has 4 P at 2.27 to 2.34 Å, where Sc had 4 P at 2.50 to 2.59 Å. At a charge of 0, with four unpaired electrons and 92% of the atoms' spin on one Mn, it has 4 P at 2.37 to 2.49 Å, where Sc had 4 P at 2.50 to 2.59 Å. At a charge of −1, with five unpaired electrons and 95% of the atoms' spin on one Mn, it has 4 P at 2.45 to 2.55 Å, where Sc had 4 P at 2.50 to 2.59 Å.", "These energies put the crystal 13 meV per atom above its competing phases of other formulas, which is within the functional's error, so it is taken as level with them, which narrows the chemical potentials' range or fixes them.", "At a charge of 0 the defect can capture an electron from the conduction-band bottom, which frees 1.29 eV. The atoms then move, by 2.3 amu^½ Å in mass-weighted distance, and give 0.35 eV to phonons, so the emission peaks at 0.94 eV. Of that relaxation, 0.14 eV is the correction for the cell's size, mostly for the ions' polarisation beyond it. The motion and its forces are only those within the cell. By the forces that set off that motion, the phonons' mean energy is 29 meV. That makes the band 0.24 eV wide at half its height in the cold, and 0.33 eV at 300 K. The classical barrier to capture and the Huang–Rhys factor are too sensitive to the small forces that were left on the initial structure to be given. Any error in HSE06's gap passes into these energies. Stiff modes rule the phonons' mean energy, so a Huang–Rhys factor made from it would be a lower bound. This isn't the light of a transition within Mn's own d or f shells, which wasn't calculated. In our tests in GaN, this method's emission peaks were 0.15 to 0.9 eV too low.", "Where Mn has a partly filled d or f shell, its levels are less sure, since r²SCAN misplaces such a shell. At a charge of +4 a state with two unpaired electrons lay lowest in PBEsol, but had some of its charge in a band. So the one that was kept, with no unpaired electrons, may be an excited state, and that charge more stable than it seems.", "With the Fermi level at the valence-band top, the formation energy is 0.93 eV at a charge of +4 and 6.88 eV at −2. By these runs those charges are never stable, and in a larger cell the defect may not keep them.", "Elemental Mn is taken as antiferromagnetic, body-centred cubic δ-Mn. That came out below α-Mn, the real form at room temperature, in the collinear magnetic orders that we calculated. With the Fermi level less than 0.15 eV above the valence-band top, or less than 0.56 eV below the conduction-band bottom, its energy is below zero, so it would form until it had pushed the Fermi level back.", "The remaining notes are on the crystal's structure and ground state.", "The crystal lies 33 meV per atom above another structure of this formula, one built by analogy with a form of Sr₃InP₃, in space group Pnma."]}, "run_times": {"this_property": ["Our DFT code, r²SCAN single point (28 atoms, 18 k-points): 25 s on 4 vCPUs (Intel Xeon).", "Our DFT code, r²SCAN single point (28 atoms, 48 k-points): 15 s on 16 vCPUs (AMD EPYC).", "Our DFT code, r²SCAN single point with band energies, 4 runs (28 atoms): from 14 s (18 k-points, bands at 24 k-points) to 28 s (18 k-points, bands at 58 k-points) on 16 vCPUs, summing to 77 s.", "Our DFT code, HSE06 single point with band energies (28 atoms, 12 k-points, bands at 3 k-points): 4.4 min on 32 vCPUs (Intel Xeon).", "Our DFT code, r²SCAN DFPT Γ-point phonons, permittivity and Born charges with their ground state (28 atoms, 18 k-points, further k-points of its own for the field's response): 5.0 min on 16 vCPUs (Intel Xeon).", "pydefect, finite-size charge corrections, 43 runs: 1 to 4 s each on 4 vCPUs, summing to 97 s.", "Its runs, timed or not, include those on the perfect crystal, and any on an element, but not those behind its hull of competing phases."]}}